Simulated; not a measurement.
{"formula": "Fe2Ru2Ir5", "space_group": "C2/m", "property": "altermagnetism and spin splitting", "method": {"name": "r²SCAN", "program": "dft", "known_error": "Its classing of a given order agreed with a second analysis for all 137 antiferromagnets in our tests, so it is as sure as the calculated order and structure."}, "notes": ["In the calculated order, spins are opposed in all of the Fe–Fe pairs at 2.74 Å and in none at 3.81 Å. The real crystal's pattern can be another.", "The values leave out spin–orbit coupling.", "The remaining notes are on the crystal's structure and ground state.", "r²SCAN puts the magnetic metals Cr, Fe and Co too low in energy beside many of their compounds, so one that has been made can seem unstable, most of all where that element is among its competing phases.", "r²SCAN can give a metal moments that are too large, or that the real one lacks, and can choose the wrong order."], "structure": {"cell": {"a": 11.195, "b": 3.813, "c": 6.036, "beta": 107.83}, "sites": [["Fe", "4i", 0.2206, 0, 0.3293], ["Ru", "4i", 0.3316, 0, 0.0056], ["Ir", "2a", 0, 0, 0], ["Ir", "4i", 0.1155, 0, 0.6705], ["Ir", "4i", 0.441, 0, 0.6671]], "relaxed_in": "r²SCAN", "starting_structure": "a calculated one from the Alexandria database"}, "values": {"is_altermagnet": false, "largest_spin_moment_within_a_sphere_μB": 3.02}, "ground_state": {"method": "r²SCAN", "program": "dft", "energy_above_hull_meV_per_atom": 85, "magnetic_order": "antiferromagnetic"}, "notes_on_the_results": {"notes": ["It isn't an altermagnet, since an inversion takes one spin's atoms to the other's, which makes the two spins' bands the same at every k-point. None of the orders that were searched is one."]}}